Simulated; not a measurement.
{"title": "Infrared bands before and after a step. Dissociative adsorption, on bare monoclinic HfO₂(-111): SiMe₃(NMe₂) dissociates at its bond to NMe₂", "sort": "dissociative adsorption", "process": "Steps of this sort occur in an inhibitor's adsorption for area-selective deposition. These molecules and this surface are one of many combinations that were calculated for comparison, and need not be a working process.", "equation": "SiMe₃(NMe₂) → SiMe₃* + NMe₂*", "notation": "A star marks what is bound to the surface. Me is methyl and NMe₂ is dimethylamido.", "surface": "bare monoclinic HfO₂(-111)", "molecules": ["SiMe₃(NMe₂), (dimethylamino)trimethylsilane (DMATMS)"], "series": [{"series": "on several surfaces: SiMe₃(NMe₂) dissociates at its bond to NMe₂", "what_changes": "the surface", "here": "bare monoclinic HfO₂(-111)"}, {"series": "on bare monoclinic HfO₂(-111): SiMe₃L dissociates at its bond to L", "what_changes": "the ligand L", "here": "NMe₂"}, {"series": "on bare monoclinic HfO₂(-111): a precursor of Si dissociates at its bond to NMe₂", "what_changes": "the rest of the precursor", "here": "SiMe₃(NMe₂)"}], "method": {"structures": "The slab was cut from the bulk crystal, with 3 trilayers, of which the lowest is held. Its back is bare and relaxed. The cell has r²SCAN+rVV10's own lattice constants. A learned potential (or in a few steps a rule) proposed the step's product, and r²SCAN+rVV10 in our DFT code relaxed it and the surface before the step. Lower forms may exist. The periodic cell is 11.87 by 12.09 Å at 114°, with about 10 Å of vacuum along z. For this record each method relaxed all but the 36 held atoms again, in that same cell, by our quasi-Newton optimiser on VASP's forces, to 0.015 eV/Å unless a doubt says otherwise.", "dft": "Plane-wave PAW DFT in VASP 6.6.1, with a cutoff of 520 eV, the Γ point alone, Gaussian smearing of 0.01 eV, a dipole correction, and no spin unless a note says so. A value is r²SCAN+rVV10's unless it names another method.", "vibrations": "Each method's force constants are from central differences of its forces, at ±0.03 Å, or ±0.015 Å for an H on C, N, O, F or another H. Only the atoms whose positions are listed move: the added and the reacting groups, some other groups whose bond to H the step stretches, shortens or turns, and some of the atoms that hold them. The others are held in place, and atoms that a translation of the slab relates share their constants.", "bands": "A band gathers nearby modes with one assignment, and gives their summed intensity and their mean wavenumber, weighted by the intensities of r²SCAN+rVV10's modes. Another method's modes, and those with every moving H replaced by D, are matched by overlap, and left out where that is poor. Modes under 300 cm⁻¹ aren't given, nor the slab's own, nor most that are dark because like groups move out of phase. A band's coupling is the kinetic energy that the held neighbours would have as free masses, as a share of its own. It's stated from 4%, where the band is less sure, and the band is left out from 8%, or from 30% for a ligand's own motion. Some that are given still lie among the slab's own phonons, and would mix with them.", "assignments": "Our code makes the assignments, by each bond's share of the potential energy and the bends' kinetic energies. Shares are rough for bends, and for bonds in a ring or a bridge, so a name with a share under half is unsure too. “On” lists a group's bonded neighbours, and a dash says nothing of a bond's order. Symmetric and antisymmetric compare a bridge's bonds to like atoms, and otherwise the like bonds of the atom that is named first. A skeletal bend changes the directions of the named atom's bonds to heavy atoms. Its share is scaled down above 1100 cm⁻¹, where such motion is mostly recoil. A force constant is the Cartesian one between the bond's two atoms, along the bond, and not a valence one.", "intensities": "An intensity is the usual double-harmonic one, per mole of cells, for only the named directions of the field. The normal one is from the slope of the whole cell's dipole, so it includes the slab's screening, and is that for a field in the vacuum. The in-plane one sums both directions, from PBEsol's Born charges by perturbation theory, with no dipole correction. These are rough on so few k-points, and what their sum misses zero by is taken off the slab's own heavy atoms. ", "anharmonicity": "“With anharmonicity” is an estimate for stretches of H, which takes each bond as a Morse oscillator whose exponent is from DFT's forces at ±0.06 Å, with one exponent for all of a carbon's H. It's rough for hydrogen-bonded groups."}, "known_errors": ["Against 27 measured bands of groups on oxides and nitrides, mostly as powders or films, r²SCAN+rVV10's wavenumbers (with anharmonicity for stretches of H, and otherwise harmonic) are a median 1.5% off, or 27 cm⁻¹, with 11 too high. 25 are within 6%, and the worst is 9% off. Of 24 differences of 20 cm⁻¹ or more between like bands, 19 have the right sign, and their median error is 60%. 2 more measured bands couldn't be matched with a calculated one. 1 hadn't finished, and couldn't turn the verdict. That missed our marks, which were a median of 2.5%, nine in ten within 6%, four signs in five, and differences to 50%.", "Intensities weren't checked on surfaces. In 21 measured bands of 8 small gases, r²SCAN+rVV10's are a median 18% off, and lie between 0.7 and 1.6 times the measured ones, which are themselves unsure by 10 to 20%.", "On 10 structures, letting one more shell of atoms move moved the bands above 1200 cm⁻¹ by a median of under 0.1% (at most 0.9%), and moved or split the lower ones by a median 0.7% (at most 7.4%). The former's intensities of over 10 km/mol changed by a median of under 1% (at most 87%).", "On 10 structures, a cutoff of 800 eV with finer grids (or on a metal a finer k-mesh and semicore shells) moved the bands above 1200 cm⁻¹ by a median 0.4% (at most 0.9%), and moved or split the lower ones by a median 0.2% (at most 2.1%). The former's intensities of over 10 km/mol changed by a median 3% (at most 25%).", "Wavenumbers are unscaled, and are for this one structure at rest, with its periodic images moving in phase. Overtones, Fermi resonances, line widths, temperature, other conformers and sites, and coupling to groups that are held are all left out."], "after_the_step": {"moving_atoms": "Hf₃SiC₅H₁₅NO", "modes_given": "48 of 78", "bands": [{"assignment": "C–H stretch of CH₃ on N", "at": "C124", "modes": 1, "harmonic_per_cm": {"r²SCAN+rVV10": 3163, "rev-vdW-DF2": 3081, "PBEsol": 3068}, "with_anharmonicity_per_cm": 3038, "harmonic_with_D_per_cm": 2335, "normal_intensity_km_per_mol": {"r²SCAN+rVV10": 0.0, "rev-vdW-DF2": 0.0, "PBEsol": 0.0}, "in_plane_intensity_km_per_mol": {"PBEsol": 1.6}, "bond_Å": {"r²SCAN+rVV10": 1.086, "rev-vdW-DF2": 1.094, "PBEsol": 1.098}, "force_constant_eV_per_Å2": 31.3}, {"assignment": "antisymmetric C–H stretch of CH₃ on Si", "at": "C110 C114 C118", "modes": 6, "harmonic_per_cm": {"r²SCAN+rVV10": 3090, "rev-vdW-DF2": 3007, "PBEsol": 3032}, "range_per_cm": [3078, 3118], "with_anharmonicity_per_cm": 2962, "harmonic_with_D_per_cm": 2285, "normal_intensity_km_per_mol": {"r²SCAN+rVV10": 23, "rev-vdW-DF2": 21, "PBEsol": 11}, "in_plane_intensity_km_per_mol": {"PBEsol": 41}, "bond_Å": {"r²SCAN+rVV10": 1.094, "rev-vdW-DF2": 1.103, "PBEsol": 1.104}, "force_constant_eV_per_Å2": 30.0}, {"assignment": "antisymmetric C–H stretch of CH₃ on N", "at": "C122", "modes": 1, "harmonic_per_cm": {"r²SCAN+rVV10": 3072, "rev-vdW-DF2": 2987, "PBEsol": 3001}, "with_anharmonicity_per_cm": 2940, "harmonic_with_D_per_cm": 2277, "normal_intensity_km_per_mol": {"r²SCAN+rVV10": 4.3, "rev-vdW-DF2": 3.6, "PBEsol": 1.5}, "in_plane_intensity_km_per_mol": {"PBEsol": 29}, "bond_Å": {"r²SCAN+rVV10": 1.094, "rev-vdW-DF2": 1.103, "PBEsol": 1.105}, "force_constant_eV_per_Å2": 29.3}, {"assignment": "symmetric C–H stretch of CH₃ on Si", "at": "C110 C114 C118", "modes": 3, "harmonic_per_cm": {"r²SCAN+rVV10": 3005, "rev-vdW-DF2": 2929, "PBEsol": 2944}, "range_per_cm": [3004, 3009], "with_anharmonicity_per_cm": 2876, "harmonic_with_D_per_cm": 2160, "normal_intensity_km_per_mol": {"r²SCAN+rVV10": 2.1, "rev-vdW-DF2": 0.9, "PBEsol": 1.2}, "in_plane_intensity_km_per_mol": {"PBEsol": 9.0}, "bond_Å": {"r²SCAN+rVV10": 1.095, "rev-vdW-DF2": 1.103, "PBEsol": 1.104}, "force_constant_eV_per_Å2": 29.8}, {"assignment": "C–H stretch of CH₃ on N", "at": "C122", "mixed_with": "symmetric C–H stretch of CH₃ on Si (16%)", "modes": 1, "harmonic_per_cm": {"r²SCAN+rVV10": 3003, "rev-vdW-DF2": 2925, "PBEsol": 2938}, "with_anharmonicity_per_cm": 2873, "harmonic_with_D_per_cm": 2190, "normal_intensity_km_per_mol": {"r²SCAN+rVV10": 19, "rev-vdW-DF2": 16, "PBEsol": 8.7}, "in_plane_intensity_km_per_mol": {"PBEsol": 27}, "bond_Å": {"r²SCAN+rVV10": 1.095, "rev-vdW-DF2": 1.104, "PBEsol": 1.105}, "force_constant_eV_per_Å2": 28.8}, {"assignment": "antisymmetric C–H stretch of CH₃ on N", "at": "C124", "modes": 1, "harmonic_per_cm": {"r²SCAN+rVV10": 2999, "rev-vdW-DF2": 2918, "PBEsol": 2933}, "with_anharmonicity_per_cm": 2874, "harmonic_with_D_per_cm": 2219, "normal_intensity_km_per_mol": {"r²SCAN+rVV10": 13, "rev-vdW-DF2": 16, "PBEsol": 11}, "in_plane_intensity_km_per_mol": {"PBEsol": 94}, "bond_Å": {"r²SCAN+rVV10": 1.099, "rev-vdW-DF2": 1.108, "PBEsol": 1.11}, "force_constant_eV_per_Å2": 27.9}, {"assignment": "symmetric C–H stretch of CH₃ on N", "at": "C124", "modes": 1, "harmonic_per_cm": {"r²SCAN+rVV10": 2942, "rev-vdW-DF2": 2867, "PBEsol": 2886}, "with_anharmonicity_per_cm": 2817, "harmonic_with_D_per_cm": 2121, "normal_intensity_km_per_mol": {"r²SCAN+rVV10": 13, "rev-vdW-DF2": 12, "PBEsol": 22}, "in_plane_intensity_km_per_mol": {"PBEsol": 46}, "bond_Å": {"r²SCAN+rVV10": 1.101, "rev-vdW-DF2": 1.109, "PBEsol": 1.109}, "force_constant_eV_per_Å2": 27.5}, {"assignment": "C–H stretch of CH₃ on N", "at": "C122", "modes": 1, "harmonic_per_cm": {"r²SCAN+rVV10": 2784, "rev-vdW-DF2": 2717, "PBEsol": 2671}, "with_anharmonicity_per_cm": 2652, "harmonic_with_D_per_cm": 2027, "normal_intensity_km_per_mol": {"r²SCAN+rVV10": 9.6, "rev-vdW-DF2": 8.2, "PBEsol": 8.2}, "in_plane_intensity_km_per_mol": {"PBEsol": 32}, "bond_Å": {"r²SCAN+rVV10": 1.119, "rev-vdW-DF2": 1.127, "PBEsol": 1.134}, "force_constant_eV_per_Å2": 23.7}, {"assignment": "antisymmetric deformation of CH₃ on N", "at": "C122 C124", "share_percent": 71, "mixed_with": "umbrella of CH₃ on N (25%)", "modes": 2, "harmonic_per_cm": {"r²SCAN+rVV10": 1526, "rev-vdW-DF2": 1479, "PBEsol": 1463}, "range_per_cm": [1509, 1538], "by_field_per_cm": {"normal": 1529, "in_plane": 1524}, "harmonic_with_D_per_cm": 1116, "normal_intensity_km_per_mol": {"r²SCAN+rVV10": 5.1, "rev-vdW-DF2": 4.7, "PBEsol": 4.9}, "in_plane_intensity_km_per_mol": {"PBEsol": 13}}, {"assignment": "antisymmetric deformation of CH₃ on N", "at": "C122 C124", "share_percent": 73, "modes": 2, "harmonic_per_cm": {"r²SCAN+rVV10": 1465, "rev-vdW-DF2": 1424, "PBEsol": 1401}, "range_per_cm": [1457, 1473], "harmonic_with_D_per_cm": 1058, "normal_intensity_km_per_mol": {"r²SCAN+rVV10": 3.9, "rev-vdW-DF2": 5.6, "PBEsol": 4.1}, "in_plane_intensity_km_per_mol": {"PBEsol": 11}}, {"assignment": "antisymmetric deformation of CH₃ on Si", "at": "C110 C114 C118", "modes": 6, "harmonic_per_cm": {"r²SCAN+rVV10": 1439, "rev-vdW-DF2": 1399, "PBEsol": 1374}, "range_per_cm": [1426, 1452], "by_field_per_cm": {"normal": 1447, "in_plane": 1435}, "harmonic_with_D_per_cm": 1038, "normal_intensity_km_per_mol": {"r²SCAN+rVV10": 5.7, "rev-vdW-DF2": 3.3, "PBEsol": 7.6}, "in_plane_intensity_km_per_mol": {"PBEsol": 19}}, {"assignment": "umbrella of CH₃ on N", "at": "C122 C124", "share_percent": 60, "mixed_with": "antisymmetric deformation of CH₃ on N (29%)", "modes": 2, "harmonic_per_cm": {"r²SCAN+rVV10": 1434, "rev-vdW-DF2": 1394, "PBEsol": 1365}, "range_per_cm": [1424, 1448], "harmonic_with_D_per_cm": 1062, "normal_intensity_km_per_mol": {"r²SCAN+rVV10": 1.7, "rev-vdW-DF2": 1.5, "PBEsol": 1.8}, "in_plane_intensity_km_per_mol": {"PBEsol": 11}}, {"assignment": "umbrella of CH₃ on Si", "at": "C110 C114 C118", "modes": 3, "harmonic_per_cm": {"r²SCAN+rVV10": 1259, "rev-vdW-DF2": 1231, "PBEsol": 1204}, "range_per_cm": [1256, 1270], "by_field_per_cm": {"normal": 1268, "in_plane": 1258}, "harmonic_with_D_per_cm": 1004, "normal_intensity_km_per_mol": {"r²SCAN+rVV10": 14, "rev-vdW-DF2": 13, "PBEsol": 16}, "in_plane_intensity_km_per_mol": {"PBEsol": 110}}, {"assignment": "rock of CH₃ on N", "at": "C122 C124", "share_percent": 72, "modes": 1, "harmonic_per_cm": {"r²SCAN+rVV10": 1205, "rev-vdW-DF2": 1168, "PBEsol": 1156}, "normal_intensity_km_per_mol": {"r²SCAN+rVV10": 5.8, "rev-vdW-DF2": 5.5, "PBEsol": 5.0}, "in_plane_intensity_km_per_mol": {"PBEsol": 3.6}}, {"assignment": "rock of CH₃ on N", "at": "C122 C124", "share_percent": 68, "mixed_with": "antisymmetric N–C stretch of CH₃ on N (16%)", "modes": 3, "harmonic_per_cm": {"r²SCAN+rVV10": 1122, "rev-vdW-DF2": 1091, "PBEsol": 1097}, "range_per_cm": [1117, 1141], "normal_intensity_km_per_mol": {"r²SCAN+rVV10": 3.4, "rev-vdW-DF2": 3.4, "PBEsol": 3.0}, "in_plane_intensity_km_per_mol": {"PBEsol": 79}}, {"assignment": "Si–O stretch of O on two Hf and Si", "at": "O107", "share_percent": 59, "mixed_with": "skeletal bend at Si on three C and O (16%)", "modes": 1, "harmonic_per_cm": {"r²SCAN+rVV10": 899, "rev-vdW-DF2": 866, "PBEsol": 861}, "harmonic_with_D_per_cm": 882, "normal_intensity_km_per_mol": {"r²SCAN+rVV10": 180, "rev-vdW-DF2": 120, "PBEsol": 160}, "in_plane_intensity_km_per_mol": {"PBEsol": 42}, "bond_Å": {"r²SCAN+rVV10": 1.659, "rev-vdW-DF2": 1.678, "PBEsol": 1.676}, "force_constant_eV_per_Å2": 20.9}, {"assignment": "symmetric N–C stretch of CH₃ on N", "at": "C122 C124", "modes": 1, "harmonic_per_cm": {"r²SCAN+rVV10": 883, "rev-vdW-DF2": 857, "PBEsol": 890}, "harmonic_with_D_per_cm": 793, "normal_intensity_km_per_mol": {"r²SCAN+rVV10": 0.9, "rev-vdW-DF2": 45, "PBEsol": 16}, "in_plane_intensity_km_per_mol": {"PBEsol": 25}, "bond_Å": {"r²SCAN+rVV10": 1.477, "rev-vdW-DF2": 1.482, "PBEsol": 1.471}, "force_constant_eV_per_Å2": 16.5}, {"assignment": "rock of CH₃ on Si", "at": "C110 C114 C118", "share_percent": 68, "modes": 3, "harmonic_per_cm": {"r²SCAN+rVV10": 845, "rev-vdW-DF2": 828, "PBEsol": 819}, "range_per_cm": [826, 850], "by_field_per_cm": {"normal": 837, "in_plane": 845}, "harmonic_with_D_per_cm": 733, "normal_intensity_km_per_mol": {"r²SCAN+rVV10": 5.7, "rev-vdW-DF2": 17, "PBEsol": 6.5}, "in_plane_intensity_km_per_mol": {"PBEsol": 360}}, {"assignment": "rock of CH₃ on Si", "at": "C110 C114 C118", "share_percent": 63, "mixed_with": "antisymmetric Si–C stretch of CH₃ on Si (25%)", "modes": 2, "harmonic_per_cm": {"r²SCAN+rVV10": 753, "rev-vdW-DF2": 739, "PBEsol": 731}, "range_per_cm": [750, 755], "harmonic_with_D_per_cm": 615, "normal_intensity_km_per_mol": {"r²SCAN+rVV10": 0.6, "rev-vdW-DF2": 0.7, "PBEsol": 0.5}, "in_plane_intensity_km_per_mol": {"PBEsol": 88}}, {"assignment": "antisymmetric Si–C stretch of CH₃ on Si", "at": "C110 C114 C118", "share_percent": 53, "mixed_with": "rock of CH₃ on Si (44%)", "modes": 2, "harmonic_per_cm": {"r²SCAN+rVV10": 683, "rev-vdW-DF2": 664, "PBEsol": 658}, "range_per_cm": [680, 689], "harmonic_with_D_per_cm": 558, "normal_intensity_km_per_mol": {"r²SCAN+rVV10": 0.1, "rev-vdW-DF2": 0.2, "PBEsol": 0.1}, "in_plane_intensity_km_per_mol": {"PBEsol": 5.0}, "bond_Å": {"r²SCAN+rVV10": 1.866, "rev-vdW-DF2": 1.877, "PBEsol": 1.871}, "force_constant_eV_per_Å2": 14.8}, {"assignment": "rock of CH₃ on Si", "at": "C110 C114 C118", "modes": 1, "harmonic_per_cm": {"r²SCAN+rVV10": 656, "rev-vdW-DF2": 648, "PBEsol": 632}, "harmonic_with_D_per_cm": 494, "normal_intensity_km_per_mol": {"r²SCAN+rVV10": 0.1, "rev-vdW-DF2": 0.1, "PBEsol": 0.2}, "in_plane_intensity_km_per_mol": {"PBEsol": 0.5}}, {"assignment": "symmetric Si–C stretch of CH₃ on Si", "at": "C110 C114 C118", "modes": 1, "harmonic_per_cm": {"r²SCAN+rVV10": 623, "rev-vdW-DF2": 605, "PBEsol": 612}, "harmonic_with_D_per_cm": 550, "normal_intensity_km_per_mol": {"r²SCAN+rVV10": 0.2, "rev-vdW-DF2": 0.2, "PBEsol": 0.3}, "in_plane_intensity_km_per_mol": {"PBEsol": 0.3}, "bond_Å": {"r²SCAN+rVV10": 1.866, "rev-vdW-DF2": 1.877, "PBEsol": 1.871}, "force_constant_eV_per_Å2": 14.8}, {"assignment": "skeletal bend at N on two C and two Hf", "at": "N123", "share_percent": 58, "mixed_with": "rock of CH₃ on N (16%)", "modes": 1, "harmonic_per_cm": {"r²SCAN+rVV10": 545, "rev-vdW-DF2": 528, "PBEsol": 522}, "harmonic_with_D_per_cm": 464, "normal_intensity_km_per_mol": {"r²SCAN+rVV10": 3.1, "rev-vdW-DF2": 2.7, "PBEsol": 2.4}, "in_plane_intensity_km_per_mol": {"PBEsol": 0.1}}, {"assignment": "skeletal bend at N on two C and two Hf", "at": "N123", "share_percent": 38, "mixed_with": "antisymmetric Hf–N stretch of N on two C and two Hf (26%); skeletal bend at Hf on N and six O (23%)", "coupling_percent": 6, "modes": 1, "harmonic_per_cm": {"r²SCAN+rVV10": 382, "rev-vdW-DF2": 364, "PBEsol": 364}, "harmonic_with_D_per_cm": 347, "normal_intensity_km_per_mol": {"r²SCAN+rVV10": 5.8, "rev-vdW-DF2": 5.4, "PBEsol": 4.3}, "in_plane_intensity_km_per_mol": {"PBEsol": 110}}], "strongest_left_out_for_their_coupling": ["skeletal bend at Si on three C and O", "skeletal bend at N on two C and two Hf"], "agreement": "rev-vdW-DF2's wavenumbers lie a mean 2.7% below r²SCAN+rVV10's, and it agrees on the order of 50 of 50 pairs of bands 20 to 200 cm⁻¹ apart. PBEsol's wavenumbers lie a mean 3.1% below r²SCAN+rVV10's, and it agrees on the order of 50 of 50 pairs of bands 20 to 200 cm⁻¹ apart.", "positions_Å": "Hf83 2.13 9.09 11.97; Hf90 -3.54 9.40 12.24; Hf97 -0.71 10.83 12.68; O107 1.07 9.96 13.64; Si109 1.43 9.94 15.26; C110 1.55 8.17 15.83; H111 2.37 7.66 15.31; H112 1.74 8.10 16.90; H113 0.63 7.62 15.61; C114 3.03 10.82 15.64; H115 3.12 10.98 16.72; H116 3.10 11.81 15.17; H117 3.90 10.23 15.32; C118 0.05 10.84 16.14; H119 -0.10 11.85 15.74; H120 0.29 10.96 17.21; H121 -0.90 10.31 16.07; C122 -2.82 8.93 14.82; N123 -2.71 10.25 14.16; C124 -3.39 11.22 15.02; H125 -3.41 8.16 14.25; H126 -3.36 9.01 15.76; H127 -1.85 8.46 15.01; H128 -3.25 12.24 14.67; H129 -2.99 11.18 16.04; H130 -4.48 11.05 15.08"}, "difference_spectrum": {"about": "r²SCAN+rVV10's harmonic spectrum of the moving groups alone, after the step less before, for a field along the normal, with Gaussian lines 20 cm⁻¹ wide at half height. These are its largest peaks above 960 cm⁻¹ that come from the bands given, each as the km/mol of one line of the same height. A band that only shifts makes a loss beside a gain, though one of the two can be too low or too weak to be listed. Gases aren't included. Nor are any groups that were held, whose intensities can change by as much or more, as an adsorbate screens or turns them.", "peaks": [{"per_cm": 3088, "gain": 19, "mostly": "antisymmetric C–H stretch of CH₃ on Si"}, {"per_cm": 3002, "gain": 33, "mostly": "C–H stretch of CH₃ on N"}, {"per_cm": 2942, "gain": 13, "mostly": "symmetric C–H stretch of CH₃ on N"}, {"per_cm": 2784, "gain": 9.6, "mostly": "C–H stretch of CH₃ on N"}, {"per_cm": 1538, "gain": 3.5, "mostly": "antisymmetric deformation of CH₃ on N"}, {"per_cm": 1509, "gain": 1.5, "mostly": "antisymmetric deformation of CH₃ on N"}, {"per_cm": 1452, "gain": 5.3, "mostly": "antisymmetric deformation of CH₃ on Si"}, {"per_cm": 1269, "gain": 13, "mostly": "umbrella of CH₃ on Si"}, {"per_cm": 1205, "gain": 5.8, "mostly": "rock of CH₃ on N"}, {"per_cm": 1120, "gain": 3.3, "mostly": "rock of CH₃ on N"}, {"per_cm": 1041, "gain": 1.4, "mostly": "antisymmetric N–C stretch of CH₃ on N"}]}, "notes": ["No bands were calculated before the step, where the reacting site has only bare atoms."], "run_times": ["r²SCAN+rVV10 relaxation in VASP, after a rough warm-up in PBEsol (130 atoms): 1,775 s on 32 vCPUs (AMD EPYC).", "r²SCAN+rVV10 force constants and dipole derivatives by finite differences in VASP, after a rough warm-up in PBEsol, 8 runs (130 atoms): 1,718 to 10,618 s each on 32 vCPUs (AMD EPYC, Intel Xeon).", "rev-vdW-DF2 relaxation in VASP, after a rough warm-up in PBEsol (130 atoms): 1,807 s on 16 vCPUs (AMD EPYC).", "rev-vdW-DF2 force constants and dipole derivatives by finite differences in VASP, after a rough warm-up in PBEsol, 4 runs (130 atoms): 7,011 to 13,038 s each on 16 vCPUs (AMD EPYC, Intel Xeon).", "PBEsol relaxation in VASP, after a rough warm-up in PBEsol (130 atoms): 2,217 s on 16 vCPUs (AMD EPYC).", "PBEsol force constants and dipole derivatives by finite differences in VASP, after a rough warm-up in PBEsol, 4 runs (130 atoms): 4,945 to 5,844 s each on 16 vCPUs (AMD EPYC, Intel Xeon).", "PBEsol Born charges by perturbation theory in VASP, after a rough warm-up in PBEsol (130 atoms): 11,276 s on 16 vCPUs (AMD EPYC)."]}